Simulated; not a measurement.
{"formula": "Ti2VSb", "space_group": "P4_2/mmc", "property": "relaxed structure and formation energy", "method": {"name": "r²SCAN", "program": "dft", "known_error": "On magnetic metals in our tests, it missed measured formation enthalpies by 0.08 eV per atom and volumes by 2% on average. Its competing phases and elements may have used any of our builds. Put on one zero, their energies agreed within 0.13 meV per atom in nine of ten, but about one magnetic run in fifty ended in another state."}, "notes": ["A learned potential took the relaxation's first steps, and DFT finished it. No distortion of lower symmetry was looked for, except any that an order of spins or orbitals brings, so the crystal may be unstable against one.", "The values with spin–orbit coupling rest on a further run, with no atom moved and the spins started along c. All the others leave it out.", "The hull is built from a list of measured and predicted phases of these elements, in the same method. Most of those were relaxed by a learned potential and then loosely by DFT, which in a few left the potential's cell as it was.", "In our tests the cohesive energies of 22 transition metals missed by 0.4 eV per atom on average, and a compound carries its elements' errors in proportion.", "The states at the Fermi level are averaged over about 0.1 eV.", "The formation energy is relative to ω-Ti (lower in r²SCAN than its usual form), bcc V and rhombohedral Sb.", "Our list of phases has no other structure of this formula, so none was compared.", "r²SCAN can give a metal moments that are too large, or that the real one lacks, and can choose the wrong order."], "structure": {"cell": {"a": 5.12, "c": 5.175}, "sites": [["Ti", "4j", 0.2518, 0, 0], ["V", "2f", 0.5, 0.5, 0.25], ["Sb", "2c", 0, 0.5, 0]], "relaxed_in": "r²SCAN", "before_relaxation": {"source": "a calculated one from the Open Quantum Materials Database", "space_group": "P4_2/mmc", "cell": {"a": 5.091, "c": 5.131}, "sites": [["Ti", "4j", 0.2543, 0, 0], ["V", "2f", 0.5, 0.5, 0.25], ["Sb", "2c", 0, 0.5, 0]]}}, "values": {"formation_energy_eV_per_atom": -0.38, "energy_above_hull_meV_per_atom": 34, "cohesive_energy_eV_per_atom": 4.53, "band_gap_eV": 0.0, "states_at_fermi_level_per_eV_per_atom": 1.07, "unenhanced_sommerfeld_coefficient_mJ_per_K2_per_mol_of_atoms": 2.53, "density_g_per_cm3": 6.57, "volume_Å3_per_atom": 16.95, "magnetic_order": "antiferromagnetic", "kind_of_order_is_decided_in_this_method": true, "net_moment_μB_per_formula_unit": 0.0, "formation_energy_with_spin_orbit_eV_per_atom": -0.378, "band_gap_with_spin_orbit_eV": 0.0, "states_at_fermi_level_with_spin_orbit_per_eV_per_atom": 1.07, "dimensions_of_bonding": 3, "is_polar": false, "nearest_neighbours_Å": {"Ti–Ti": 2.54, "V–V": 2.59, "Ti–Sb": 2.87}, "neighbours": {"Ti": "6 Ti (1 at 2.54, 1 at 2.58 and 4 at 3.17 Å), 4 Sb (2 at 2.87 and 2 at 2.88 Å) and 4 V at 3.14 Å", "V": "2 V at 2.59 Å (180° apart), 4 Sb at 2.87 Å and 8 Ti at 3.14 Å", "Sb": "8 Ti (4 at 2.87 and 4 at 2.88 Å) and 4 V at 2.87 Å [icosahedron]"}, "lowest_mixture_of_other_formulas": [{"formula": "Ti2Sb", "space_group": "Cmce", "share_of_atoms": 0.75, "formation_energy_eV_per_atom": -0.551, "structure_is_from": "our own calculations"}, {"formula": "V", "share_of_atoms": 0.25}], "energy_above_that_mixture_meV_per_atom": 34}, "run_times": {"relaxation_and_ground_state": ["The learned potential PET-OMat, first guess at the structure, which DFT may not use (8 atoms): 9 s on 4 vCPUs (AMD EPYC).", "r²SCAN single point, 11 runs: from 7 s (8 atoms, 320 k-points, light settings) to 31 s (8 atoms, 640 k-points, spin-polarised) on 4 vCPUs (AMD EPYC), summing to 3.3 min.", "r²SCAN single point, 7 runs (16 atoms, spin-polarised): from 13 s (160 k-points, light settings) to 40 s (196 k-points, light settings) on 16 vCPUs (AMD EPYC), summing to 2.6 min.", "r²SCAN relaxation, 4 runs (spin-polarised): from 13 s (8 atoms, 288 k-points, 6 steps) to 80 s (16 atoms, 150 k-points, 10 steps) on 16 vCPUs (AMD EPYC), summing to 2.1 min.", "r²SCAN single point (16 atoms, 160 k-points, spin-polarised, light settings): 58 s on 4 vCPUs (AMD EPYC).", "r²SCAN single point with band energies (16 atoms, 320 k-points, bands at 108 k-points, spin-polarised): 43 s on 16 vCPUs (AMD EPYC).", "r²SCAN single point with density of states (16 atoms, 64 k-points, 512-point k-mesh for the density of states, spin-polarised): 12 s on 16 vCPUs (AMD EPYC).", "r²SCAN+SOC single point with density of states (16 atoms, 64 k-points, 512-point k-mesh for the density of states): 58 s on 16 vCPUs (AMD EPYC).", "Together these used 2.1 vCPU-hours."]}}